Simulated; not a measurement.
{"formula": "LaTe", "space_group": "P6_3/mmc", "property": "optical response and colour of a metal", "method": {"name": "r²SCAN+rVV10", "program": "dft", "known_error": "In our tests on 21 metals, its reflectance near 633 nm missed the measured one by 4 percentage points in the median, but by 19 to 28 in copper, TiN and AuAl₂, and in an earlier test by 38 in VN."}, "notes": ["The spectrum is that of independent particles, without local fields or spin–orbit coupling. The free electrons' damping isn't calculated, but taken as 0.1 eV. The transitions between bands are smeared by 0.1 eV, and their lifetimes, which would smooth peaks and dips, are left out.", "A reflectance is a flat surface's at normal incidence, and the colour is that of its mirror reflection in daylight. They and ε are means over polarisations. The film is free-standing and has that mean ε, and the sunlight is AM1.5G. The sphere is far smaller than the wavelength, and a value for a range is a mean over photon energy. The dip is the lowest clear local minimum from 390 to 750 nm, and its place is only rough.", "r²SCAN+rVV10 misplaces the f levels of La, so the transitions from or to them are unreliable.", "The lowest plasmon is taken as the first energy at which ε₁ rises through zero with an ε₂ under 2, or under 5 if that zero is sharp. The strongest peak of energy loss can lie far higher. Over 8 eV ε₁ often grazes zero, so the plasmon can be many eV wide, and another zero could have counted. Its energy hasn't been tested against measurement."], "structure": {"cell": {"a": 4.458, "c": 8.017}, "sites": [["La", "2a", 0, 0, 0], ["Te", "2c", "1/3", "2/3", 0.25]], "relaxed_in": "r²SCAN+rVV10", "starting_structure": "a calculated one from the Alexandria database"}, "values": {"unscreened_plasma_energy_of_free_electrons_eV": 3.09, "least_unscreened_plasma_energy_over_polarisations_eV": 2.59, "polarisation_of_plasmon_and_onset": "along c", "lowest_plasmon_eV": 14.19, "interband_onset_eV": null, "reflectance_percent": {"450 nm": 23, "550 nm": 16, "633 nm": 15, "650 nm": 15}, "permittivity_at_633_nm": {"ε1": 2.3, "ε2": 2.9}, "dip_in_reflectance": {"wavelength_nm": 600, "reflectance_percent": 15}, "interband_ε2": {"0.5 eV": 30, "0.75 eV": 22, "1 eV": 15, "1.25 eV": 10, "1.5 eV": 4.0, "2 eV": 2.7, "3 eV": 5.1, "5 eV": 9.3}, "colour_CIELAB": {"L*": 47, "a*": 4, "b*": -14, "C*": 15}, "sunlight_absorbed_by_an_opaque_piece_percent": 61, "daylight_through_a_10_nm_film_percent": 74, "width_of_hyperbolic_range_eV": 0.0, "absorption_of_a_small_sphere_in_water_um2_per_um3": {"400 to 700 nm": 10, "700 to 1350 nm": 20}, "mean_interband_ε2_from_800_to_2500_nm": 16}, "ground_state": {"method": "r²SCAN+rVV10", "program": "dft", "energy_above_hull_meV_per_atom": 85, "magnetic_order": "none"}, "notes_on_the_results": {"notes": ["The free electrons' plasma energy is 3.09 eV (2.6 across c and 3.9 along c). The plasmon is given for light polarised along c, where the crystal conducts best. That polarisation's ε₁ first rises through zero at 1.71 eV, but with an ε₂ of 3.1 that is too damped to count as a plasmon. With such a loss a zero counts only if its width is under a fifth of its energy, and this one's width is 0.46 eV. The lowest zero that is sharp, or has little loss, is the plasmon at 14.19 eV.", "Up to 8 eV, the mean ε₂ of the transitions between bands has local peaks of 31 at 0.5 eV, 9.5 at 4.9 eV and 8.4 at 6.2 eV. For light polarised along c, the ε₂ of the transitions between bands is already over 1 at 0.3 eV, the lowest energy that is looked at, so no onset is given. A clear window, in which it stays under 1 just above the plasmon, is looked for only where the plasmon lies under 5 eV.", "Between 0.5 and 5 eV, a small sphere of it in water absorbs with its most prominent peak at 1.56 eV, where its cross-section for each volume is 44 μm² per μm³ and ε is −2.6 + 3.4i for the polarisation that absorbs most. The sphere's plasmon needs ε₁ near −3.5 and a small ε₂.", "From 5.04 eV to 6.30 eV, ε₁ is negative for one polarisation and positive for another. But to count as hyperbolic it has to be larger in size than ε₂ in both, and no such range is 0.05 eV wide. Within that stretch it comes nearest at 5.20 eV, where ε is 2.1 + 6.2i across c and −1.6 + 9.9i along c.", "The remaining notes are on the crystal's structure and ground state.", "The crystal lies 85 meV per atom above another structure of this formula, a measured one (COD 4344351) in space group Fm-3m."]}, "run_times": {"this_property": ["r²SCAN+rVV10 single point with independent-particle optics (4 atoms, 600 k-points, 90 bands, k·p interpolation between the k-points): 27 s on 4 vCPUs (AMD EPYC)."]}}